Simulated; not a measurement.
{"formula": "Cs3NaBe2F8", "space_group": "P-3m1", "property": "refractive index and optical absorption", "method": {"name": "r²SCAN by independent particles, moved to HSE06's gap, without excitons, local fields, phonons or spin–orbit coupling", "program": "dft", "known_error": "In our tests on 54 crystals with direct gaps over 1.2 eV, it missed the refractive index measured below the gap by 3% on average, while Abbe numbers were about a quarter too high, and absorption near the edge was often only half the measured."}, "notes": ["The onsets rest on HSE06's gap, which is too narrow in such halides, and leave out excitons, which lower a real edge and so take back part of that error. In our tests on five, that gap lay from 1.5 eV under the measured edge of absorption to 0.3 above it.", "The remaining notes are on the crystal's structure and ground state.", "The gap of a halide in r²SCAN is typically 25 to 35% too narrow, by our tests."], "values": {"refractive_index_at_long_wavelengths": 1.46, "electronic_permittivity": 2.13, "refractive_index_at_589_nm": 1.47, "birefringence_at_long_wavelengths": 0.003, "birefringence_at_589_nm": 0.003, "abbe_number": 97, "onset_of_direct_absorption_at_1_per_μm_eV": 9.4, "onset_above_band_gap_eV": 0.39, "onset_of_direct_absorption_at_10_per_μm_eV": 10.06, "direct_absorption_at_589_nm_per_μm": 0, "efficiency_of_an_ideal_solar_cell_0.5_μm_thick_by_direct_absorption_percent": 0.0}, "structure": {"cell": {"a": 5.931, "c": 7.857}, "sites": [["Cs", "1a", 0, 0, 0], ["Cs", "2d", "1/3", "2/3", 0.3026], ["Na", "1b", 0, 0, 0.5], ["Be", "2d", "1/3", "2/3", 0.7369], ["F", "2d", "1/3", "2/3", 0.9311], ["F", "6i", 0.1896, 0.8104, 0.6677]], "relaxed_in": "r²SCAN", "starting_structure": "a calculated one, made by putting other elements into a structure from the Materials Project or the Crystallography Open Database and relaxing it with the learned potential PET-OMat"}, "ground_state": {"method": "r²SCAN", "program": "dft", "energy_above_hull_meV_per_atom": 5, "magnetic_order": "none"}, "notes_on_the_results": {"notes": ["Every transition is moved up by 1.21 eV, which makes the least direct gap 9.09 eV, as in HSE06. The band gap in HSE06 is 9.01 eV, and without phonons nothing is absorbed between the two.", "The transition across r²SCAN's least direct gap, at Γ, is forbidden or nearly so: its Kane energy 2|p|²/m is under 0.01 eV. The first transition at that point whose mean Kane energy is 1 eV or more lies 0.31 eV higher.", "Direct absorption that is under 1 per μm, but can still matter in a thick piece, begins at the least direct gap of 9.09 eV.", "Some polarisation reaches 1 per μm at 9.39 eV, and at 9.50 eV all of them do, a spread of 0.11 eV. By axis, it is first reached at 9.39 eV across c and 9.50 eV along c.", "Up to 16 eV, the mean ε₂, smoothed by 0.1 eV, has peaks of 2.0 at 11.7 eV, 1.7 at 12.8 eV and 4.1 at 14.8 eV."]}, "run_times": {"this_property": ["HSE06 single point with band energies (14 atoms, 36 k-points, bands at 3 k-points): 19 s on 16 vCPUs (Intel Xeon).", "r²SCAN single point with independent-particle optics (14 atoms, 100 k-points, 108 bands, k·p interpolation between the k-points): 57 s on 4 vCPUs (Intel Xeon).", "r²SCAN single point with independent-particle optics (14 atoms, 100 k-points, 1 k-point for the optics, 39 empty bands): 15 s on 4 vCPUs (Intel Xeon).", "Together these used 9.9 vCPU-minutes."]}}